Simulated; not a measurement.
{"formula": "Dy2Cu12Ga5", "space_group": "R-3m", "property": "orbital make-up of the electronic states", "method": {"name": "r²SCAN, with Löwdin's projections of the states", "program": "our DFT code", "known_error": "In our tests on 61 crystals, our DFT code and VASP agreed within 0.05 eV on a centre and 1 point on a share nine times in ten, but another choice of orbitals often changes a share by 10 to 60% of itself, and typically moves a centre by 0.1 eV, or by 0.3 for an early metal's d and 0.7 for a metal's p."}, "notes": ["Our DFT code projects the states on free atoms' orbitals, made orthogonal by Löwdin's method, and our own script averages over energy, so counts and shares are approximate.", "A shell's centre is the mean energy of the middle 80% of its filled states, over all its element's atoms, and its marks are the means around their 10% and 90% points. Its count includes its share of the bonds, so a formally empty shell has one too.", "Energies are from the Fermi level, and states are counted down to −12 eV, or −17 for Dy 5d, Ga 4s and Ga 4p. A shell may have gaps between its marks, so its centre is a mean and needn't be a level. Weight in a distant band can pull a mark far out, and the centre too.", "Densities of states are of both spins, and are converged to about 5%, except beside narrow peaks and in dips. Those at the Fermi level are averaged over about 0.1 eV, so beside a steep edge they take in its tail.", "The rest of the states lies in shells that aren't named, such as most elements' outer s, or in no orbital, as between the atoms. Most metals' empty p shells aren't projected on, so their neighbours' counts and shares take in part of that weight.", "The d shell of Dy is wide enough to take in part of the neighbours' states, so its weight in the filled states and at the Fermi level can be too high.", "The remaining notes are on the crystal's structure and ground state.", "Dy is calculated as trivalent, with its 4f electrons held in the core, so their moment and levels are left out. Its PAW file is pslibrary's, regenerated with an added f projector that was set by agreement with VASP."], "values": {"filled_shells": {"Dy 5d": {"electrons_per_atom": 2.3, "centre_eV": -2.45, "lower_mark_eV": -5.8, "upper_mark_eV": -0.2}, "Cu 3d": {"electrons_per_atom": 9.7, "centre_eV": -3.21, "lower_mark_eV": -4.3, "upper_mark_eV": -2.1}, "Ga 4s": {"electrons_per_atom": 1.1, "centre_eV": -7.23, "lower_mark_eV": -10.6, "upper_mark_eV": -1.7}, "Ga 4p": {"electrons_per_atom": 2.7, "centre_eV": -4.04, "lower_mark_eV": -8.2, "upper_mark_eV": -0.7}}, "states_at_the_fermi_level_per_eV_per_atom": 0.41, "mean_states_per_eV_per_atom_in_ranges_from_the_fermi_level": {"−1.5 to 0 eV": 0.42, "−0.3 to 0 eV": 0.4, "0 to 0.3 eV": 0.36, "0 to 1.5 eV": 0.29}, "shares_at_the_fermi_level_percent": {"Dy 5d": 32, "Ga 4p": 20, "Cu 3d": 19, "Ga 4s": 3, "the rest": 27}, "states_at_the_fermi_level_per_eV_per_atom_of_its_element": {"Dy 5d": 1.22, "Cu 3d": 0.12, "Ga 4s": 0.052, "Ga 4p": 0.3}}, "structure": {"cell": {"a": 8.612, "c": 12.557}, "sites": [["Dy", "6c", 0, 0, 0.3458], ["Cu", "18f", 0.3023, 0, 0], ["Cu", "18h", 0.1639, 0.8361, 0.487], ["Ga", "6c", 0, 0, 0.0972], ["Ga", "9d", 0.5, 0, 0.5]], "relaxed_in": "r²SCAN", "starting_structure": "a calculated one from the Materials Project"}, "ground_state": {"method": "r²SCAN", "program": "our DFT code", "energy_above_hull_meV_per_atom": 53, "magnetic_order_without_4f_moments": "none"}, "notes_on_the_results": {"notes": ["Within 1.5 eV of the Fermi level the density of states, per eV and atom and averaged over about 0.1 eV, is highest (0.46) at −1.00 eV. Within 1.5 eV of the Fermi level it is lowest (0.18) at +1.40 eV."]}, "run_times": {"this_property": ["Our DFT code, r²SCAN single point with density of states (19 atoms, 6×6×6 k-mesh, 10×10×10 k-mesh for the density of states): 40 s on 16 vCPUs (AMD EPYC)."]}}